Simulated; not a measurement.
{"formula": "Mg6SnO8", "space_group": "Fm-3m", "property": "vacancy", "of": {"defect": "Mg vacancy", "charge": 0}, "method": {"name": "r²SCAN supercell, relaxed in a fixed cell", "program": "dft", "known_error": "In 25 pure metals the vacancy's energy was 0.3 eV from the measured one on average and up to 1.1 eV off, and five vacancies other than O's in compounds with a gap were 0.2 to 1.1 eV too low; no alloy or metallic compound was checked, and of magnetic compounds only two oxides, whose O vacancies were 0.3 and 0.9 eV too high."}, "notes": ["It is in a supercell of 90 atoms that repeats every 10.5 Å.", "In the compound the chemical potential of Mg is at most its element's, and wherever it is lower, the vacancy costs less by as much.", "Only the neutral defect was calculated, though in a crystal with a gap a charged one may cost less.", "The values leave out spin–orbit coupling.", "The remaining notes are on the crystal's structure and ground state.", "The gap in r²SCAN is typically 20 to 30% too narrow, by our tests."], "caution": "Some of these results are doubtful; see the notes after them.", "values": {"formation_energy_with_its_atom_put_in_its_element_eV": 8.98, "the_same_with_no_atom_moved_eV": 10.46, "element_as": "hcp Mg (space group P6_3/mmc)", "change_of_net_moment_muB": null}, "structure": {"cell": {"a": 8.537}, "sites": [["Mg", "24d", 0, 0.25, 0.25], ["Sn", "4a", 0, 0, 0], ["O", "8c", 0.25, 0.25, 0.25], ["O", "24e", 0.2391, 0, 0]], "relaxed_in": "r²SCAN", "starting_structure": "a guess, made by putting other elements into a known structure and scaling its cell"}, "ground_state": {"method": "r²SCAN", "program": "dft", "energy_above_hull_meV_per_atom": 64, "magnetic_order": "none"}, "notes_on_the_results": {"notes": ["Relaxing moves the nearest atoms: 6 O by 0.16 Å outwards.", "It has no moment. A state with 2.0 μB lies 0.13 eV lower in this cell. It was set aside, since it lies higher once each has its estimated correction for band filling. That estimate is rough for such a vacancy, so its moment is unsure. The crystal's gap in r²SCAN is 4.66 eV, and the vacancy leaves 2.0 holes in the valence band or near it. Electrons or holes crowd the band of so small a cell, and an estimate of that, 0.32 eV, has been taken off the energy. Even so, the vacancy's energy can lie 0.5 eV from a lone one's.", "Many real oxides, nitrides and halides trap a hole on one or two anions beside a cation's vacancy, and a functional without exact exchange tends to spread it. So such a vacancy's empty levels may lie much deeper in the gap, and nothing here shows that it is a shallow acceptor.", "A learned potential (PET-OMat) gave DFT its first guess, and found no other low minimum by pushing the atoms around this vacancy. Three further starting structures for DFT had a new bond between two of the vacancy's anions. Those gave no clearly lower form. Also relaxed: the same site from a starting structure with bonded anions, 1.22 eV higher (its largest move is O's 1.05 Å and its shortest new contact is O–O at 1.55 Å); the same site from a starting structure with bonded anions, 1.29 eV higher (its largest move is O's 0.74 Å and its shortest new contact is O–O at 1.58 Å)."]}, "run_times": {"this_property": ["The learned potential PET-OMat, relaxations of a supercell with a vacancy (89 atoms, 1 defect position): 55 s on 16 vCPUs (AMD EPYC).", "r²SCAN relaxation in a fixed cell, 7 runs (6 k-points): from 17 s (89 atoms, 4 steps) to 46 s (89 atoms, spin-polarised, 5 steps) on 16 vCPUs (AMD EPYC), summing to 4.1 min.", "r²SCAN single point, 10 runs (89 atoms): from 15 s (6 k-points) to 36 s (6 k-points, spin-polarised) on 16 vCPUs (AMD EPYC), summing to 4.4 min.", "r²SCAN single point, 2 runs (15 atoms): 6 s (36 k-points) and 12 s (162 k-points) on 4 vCPUs (AMD EPYC).", "Together these used 2.5 vCPU-hours.", "Its runs, timed or not, include those on the perfect crystal, but not any shared ones behind its element's energy."]}}